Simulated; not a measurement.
{"material": "amorphous SiO₂/largely crystalline HfO₂ with an oxide layer of 50% B and 50% Sc", "family": "dipole layers between amorphous silica and largely crystalline hafnia", "design": {"dopant": "B", "codopant": "Sc", "share": 50}, "added_cations_1e14_per_cm2": {"B": 3.63, "Sc": 3.63}, "method": "Learned potentials made this structure. NEP89 quenched the two films, and PET-MAD relaxed them, and then, with every mass set to 25 u, melted the middle of the stack at 5000 K, held it at 3200 K for 4.5 ps, cooled it to 1400 K in 9 ps and then to 100 K, and relaxed it. r²SCAN at 500 eV (PAW, Γ point, dipole correction) then relaxed it for up to 12 steps, towards 0.12 eV/Å. Atoms tagged 0 stayed where the potentials put them, and those tagged 2 moved as one body. The undoped stacks' and crystalline oxides' values were calculated beforehand in the DFT code, with the same PAW files. A threshold shift is the vacuum step of a blank, which is the same stack with a layer of HfO₂, less this stack's.", "check_against_measurements": "This method missed its check: for six elements, differences between mean shifts were 0.32 V off, where 0.25 was allowed and predicting no change gives 0.44. That supports a large change's direction, and not its size. The other quantities are unchecked. No measured shift was compared for B. Measured with Sc alone, in other stacks: −0.05 V for a whole film of its oxide, with fixed charge taken out (Adachi et al., ECS Transactions 11(4), 157, 2007).", "limits": "There is no silicon channel, gate metal or fixed charge, and the layer was put at the interface by hand. The potentials have no explicit long-range electrostatics. PET-MAD's energies favour large dipoles more than r²SCAN's do, so it probably exaggerates differences between layers. The slab's free faces can set its gap. The melt's height is fixed by an assumed volume for each oxide, which the added thickness mostly repeats.", "note": "This is one small glass. Its step scatters from glass to glass by 0.6 to 1.2 V, depending on the layer, so only the mean of many is a prediction. A state's shares are as the DFT code divides it among the atoms, and another division would give other shares.", "zero_of_the_shifts": "The blank only adds HfO₂ to HfO₂, which should shift nothing, yet its vacuum step lies 0.26 ± 0.05 V from that of the stack with no layer, for an unknown cause. So the zero of these shifts is unsure by about that much, and those from the blank were mostly more negative than the measured ones. This layer's mean shift is negative from the blank and positive from the stack with no layer, so the calculation doesn't show which way it moves a threshold.", "threshold_shift_of_all_cells_V": {"mean": -0.208, "standard_error": 0.075, "cells": 126, "mean_from_the_stack_with_no_layer": 0.061}, "r2SCAN": {"vacuum_step_hafnia_less_silica_eV": -1.862, "slab_gap_eV": 3.957, "highest_filled_state_shares": {"Si": 0.0, "O": 0.92, "Hf": 0.01, "Sc": 0.05, "B": 0.02}, "lowest_empty_state_shares": {"Si": 0.0, "O": 0.4, "Hf": 0.59, "Sc": 0.01, "B": 0.0}, "threshold_shift_V": 1.011, "largest_force_left_eV_per_angstrom": 0.086, "dopants": {"B": {"effective_coordination_number": 2.98, "oxygen_bond_angstrom": 1.371, "share_of_its_oxygens_on_Si": 0.58, "share_of_its_oxygens_on_Hf": 0.08}, "Sc": {"effective_coordination_number": 4.37, "oxygen_bond_angstrom": 2.039, "share_of_its_oxygens_on_Si": 0.11, "share_of_its_oxygens_on_Hf": 0.72}}, "Si_O_Si_bridges": 43, "oxygens_on_one_Si": 10, "O_O_bonds": 0}, "structure_from_the_learned_potentials": {"cell_angstrom": [10.5, 10.5, 29.0], "elements": "Si O Si O O O O O O Si O O O O Si Si O Si O Si O O O O Si O Si Si O O Si O O Si Si Si O O O Si O Si O O O Si Si Si Si O O O O O O O O O O O Si Si O O Si O O Si O O O O O O O Hf Hf O O Hf O O O Hf O O Hf O Hf O O Hf O Hf O O Hf Hf O O Hf O O Hf O O O O Hf Hf Hf O O O O O Hf O Hf O O O O O O O O Hf Hf O O O Hf Hf Hf O O O O O O Hf Hf O Sc O Sc B O O Sc O O O O Sc B O O B O O B O", "tags": "00010100001101010001111001111001111101100101001000011001000111011110001111212111112121212121211111221211212122221112212222211211122122121222122211111111111111111111", "positions_angstrom": [[9.522, 5.212, 6.572], [1.116, 10.161, 7.782], [8.882, 2.516, 6.565], [6.092, 2.177, 11.001], [2.77, 6.05, 5.739], [7.618, 4.672, 12.529], [8.828, 3.955, 5.788], [6.67, 3.954, 9.138], [2.35, 8.626, 5.857], [1.227, 9.735, 6.193], [9.062, 6.885, 10.324], [6.74, 6.699, 11.587], [7.623, 1.512, 6.298], [4.278, 8.358, 10.186], [9.323, 7.994, 6.512], [3.402, 4.576, 9.305], [2.025, 3.406, 5.477], [4.542, 7.228, 9.022], [2.175, 1.933, 7.528], [5.7, 1.274, 12.28], [0.902, 8.408, 13.295], [0.871, 1.328, 10.057], [2.607, 2.174, 11.975], [5.944, 7.46, 8.204], [6.15, 8.318, 6.824], [5.01, 10.396, 11.773], [7.98, 7.646, 11.26], [10.213, 7.747, 9.587], [3.086, 0.73, 9.524], [8.635, 5.38, 7.939], [1.447, 2.0, 6.07], [8.529, 0.799, 10.813], [9.14, 2.553, 12.546], [9.83, 8.898, 13.487], [9.02, 4.074, 11.977], [2.262, 1.003, 10.935], [1.71, 0.561, 5.35], [4.189, 3.22, 9.645], [3.667, 8.322, 12.749], [3.375, 7.465, 6.308], [9.518, 6.581, 5.729], [8.611, 1.053, 12.418], [7.717, 8.217, 6.404], [4.463, 5.761, 9.627], [3.365, 7.484, 7.933], [2.111, 4.739, 6.453], [2.29, 7.57, 13.153], [8.258, 4.146, 8.915], [6.875, 0.624, 7.464], [3.033, 4.495, 7.749], [9.944, 7.774, 8.018], [2.805, 1.484, 15.337], [10.26, 4.858, 12.615], [5.924, 9.937, 6.916], [8.842, 2.826, 8.163], [9.979, 9.312, 9.992], [4.935, 7.755, 5.852], [0.576, 4.932, 6.952], [10.242, 9.147, 5.823], [1.123, 7.106, 10.053], [8.513, 10.04, 9.835], [5.721, 2.699, 9.533], [5.98, 1.523, 8.456], [7.453, 8.948, 10.437], [3.89, 9.282, 11.46], [8.993, 4.14, 10.351], [8.776, 8.06, 12.602], [1.67, 0.915, 8.68], [10.326, 1.927, 6.193], [8.086, 10.448, 8.309], [2.099, 4.922, 10.216], [2.415, 10.02, 11.553], [9.883, 3.748, 17.79], [4.864, 6.55, 16.151], [1.429, 4.635, 23.646], [1.296, 10.199, 18.174], [8.434, 6.08, 22.116], [2.941, 5.895, 17.919], [6.58, 9.236, 18.93], [10.351, 7.558, 19.55], [0.02, 1.084, 17.845], [1.37, 0.947, 19.996], [6.677, 2.244, 21.64], [10.134, 2.307, 19.376], [1.423, 2.191, 23.583], [4.908, 6.321, 19.88], [3.178, 3.487, 23.222], [9.517, 8.5, 15.022], [6.679, 3.494, 23.226], [4.165, 3.428, 18.493], [4.932, 9.885, 23.642], [3.068, 2.192, 19.553], [10.176, 7.487, 21.625], [3.066, 7.192, 19.502], [8.402, 1.1, 19.883], [1.756, 8.782, 16.529], [3.716, 8.149, 16.174], [0.124, 7.623, 16.343], [6.682, 10.214, 21.829], [8.435, 9.892, 23.64], [6.79, 2.202, 19.436], [3.182, 4.958, 21.83], [4.969, 3.997, 16.003], [5.139, 10.214, 18.108], [10.179, 10.213, 21.819], [4.983, 1.115, 19.998], [3.177, 2.237, 21.635], [1.462, 3.446, 19.288], [4.932, 0.828, 22.12], [10.182, 8.74, 23.208], [1.43, 0.825, 22.108], [10.171, 2.241, 21.629], [0.703, 5.719, 15.75], [2.789, 6.918, 14.562], [2.211, 3.378, 16.511], [8.43, 2.199, 23.592], [4.932, 6.076, 22.119], [6.88, 6.274, 17.909], [3.184, 8.739, 23.213], [6.692, 7.492, 21.634], [3.186, 7.485, 21.63], [3.184, 10.21, 21.822], [4.926, 4.637, 23.65], [1.319, 6.194, 19.992], [10.111, 8.816, 17.989], [1.432, 7.444, 23.578], [5.975, 1.439, 17.618], [1.216, 4.706, 17.627], [8.402, 4.959, 18.506], [8.442, 7.448, 23.591], [6.681, 4.964, 21.837], [8.493, 3.599, 19.931], [8.43, 0.832, 22.114], [1.431, 6.071, 22.112], [5.126, 5.134, 17.674], [4.925, 2.194, 23.596], [0.784, 2.738, 14.723], [4.937, 7.444, 23.589], [8.431, 4.642, 23.647], [10.181, 4.958, 21.826], [1.589, 8.704, 19.592], [6.687, 8.742, 23.218], [10.178, 3.488, 23.218], [1.433, 9.885, 23.633], [4.191, 2.256, 16.589], [6.706, 3.863, 18.249], [1.028, 4.52, 14.027], [1.715, 6.109, 10.797], [5.559, 5.534, 13.216], [9.6, 10.471, 13.142], [6.659, 7.445, 19.516], [3.907, 8.459, 18.208], [3.159, 0.779, 18.046], [4.834, 9.715, 16.164], [8.512, 6.504, 19.966], [4.324, 5.276, 14.578], [6.643, 5.617, 12.449], [3.051, 3.893, 13.573], [10.158, 6.288, 17.946], [1.859, 2.434, 15.474], [2.047, 6.327, 12.116], [7.092, 0.928, 13.033], [3.438, 2.735, 12.941], [4.681, 2.17, 13.194]]}, "structure_after_r2SCAN": {"cell_angstrom": [10.5, 10.5, 29.0], "elements": "Si O Si O O O O O O Si O O O O Si Si O Si O Si O O O O Si O Si Si O O Si O O Si Si Si O O O Si O Si O O O Si Si Si Si O O O O O O O O O O O Si Si O O Si O O Si O O O O O O O Hf Hf O O Hf O O O Hf O O Hf O Hf O O Hf O Hf O O Hf Hf O O Hf O O Hf O O O O Hf Hf Hf O O O O O Hf O Hf O O O O O O O O Hf Hf O O O Hf Hf Hf O O O O O O Hf Hf O Sc O Sc B O O Sc O O O O Sc B O O B O O B O", "tags": "00010100001101010001111001111001111101100101001000011001000111011110001111212111112121212121211111221211212122221112212222211211122122121222122211111111111111111111", "positions_angstrom": [[9.522, 5.212, 6.572], [1.116, 10.161, 7.782], [8.882, 2.516, 6.565], [6.024, 2.069, 10.991], [2.77, 6.05, 5.739], [7.424, 4.551, 12.451], [8.828, 3.955, 5.788], [6.67, 3.954, 9.138], [2.35, 8.626, 5.857], [1.227, 9.735, 6.193], [8.911, 6.83, 10.276], [6.611, 6.66, 11.64], [7.623, 1.512, 6.298], [4.257, 8.317, 10.214], [9.323, 7.994, 6.512], [3.396, 4.561, 9.3], [2.025, 3.406, 5.477], [4.542, 7.228, 9.022], [2.175, 1.933, 7.528], [5.606, 1.194, 12.281], [0.776, 8.306, 13.293], [0.818, 1.259, 10.042], [2.493, 2.026, 12.012], [5.944, 7.46, 8.204], [6.15, 8.318, 6.824], [4.881, 10.301, 11.876], [7.846, 7.592, 11.236], [10.11, 7.679, 9.595], [3.062, 0.715, 9.55], [8.635, 5.38, 7.939], [1.447, 2.0, 6.07], [8.46, 0.71, 10.862], [9.012, 2.483, 12.56], [9.706, 8.78, 13.508], [8.877, 4.002, 11.987], [2.18, 0.89, 10.936], [1.71, 0.561, 5.35], [4.191, 3.214, 9.648], [3.502, 8.155, 12.753], [3.375, 7.465, 6.308], [9.518, 6.581, 5.729], [8.513, 0.966, 12.465], [7.717, 8.217, 6.404], [4.435, 5.76, 9.627], [3.365, 7.484, 7.933], [2.111, 4.739, 6.453], [2.122, 7.404, 13.138], [8.258, 4.146, 8.915], [6.875, 0.624, 7.464], [3.033, 4.495, 7.749], [9.944, 7.774, 8.018], [2.531, 1.222, 15.194], [10.042, 4.832, 12.706], [5.924, 9.937, 6.916], [8.842, 2.826, 8.163], [9.892, 9.236, 10.03], [4.935, 7.755, 5.852], [0.576, 4.932, 6.952], [10.242, 9.147, 5.823], [1.001, 6.99, 10.028], [8.444, 9.986, 9.844], [5.718, 2.688, 9.54], [5.98, 1.523, 8.456], [7.343, 8.902, 10.403], [3.792, 9.165, 11.513], [8.975, 4.099, 10.365], [8.672, 8.005, 12.555], [1.67, 0.915, 8.68], [10.326, 1.927, 6.193], [8.086, 10.448, 8.309], [2.062, 4.844, 10.179], [2.312, 9.888, 11.505], [9.402, 3.182, 17.87], [4.414, 6.07, 16.316], [0.909, 4.01, 23.727], [0.787, 9.635, 18.298], [7.914, 5.455, 22.197], [2.47, 5.331, 18.023], [6.067, 8.664, 19.052], [9.826, 6.954, 19.624], [-0.506, 0.496, 17.935], [0.865, 0.35, 20.08], [6.157, 1.62, 21.721], [9.637, 1.728, 19.448], [0.902, 1.567, 23.665], [4.4, 5.727, 19.965], [2.658, 2.862, 23.304], [9.343, 8.255, 15.001], [6.159, 2.869, 23.308], [3.687, 2.862, 18.605], [4.412, 9.261, 23.724], [2.559, 1.621, 19.614], [9.656, 6.862, 21.706], [2.549, 6.616, 19.594], [7.893, 0.498, 19.977], [1.28, 8.241, 16.672], [3.234, 7.638, 16.299], [-0.376, 7.173, 16.411], [6.162, 9.589, 21.911], [7.915, 9.267, 23.722], [6.296, 1.62, 19.532], [2.662, 4.333, 21.912], [4.532, 3.525, 16.091], [4.642, 9.668, 18.239], [9.658, 9.588, 21.9], [4.454, 0.493, 20.075], [2.657, 1.612, 21.716], [0.961, 2.866, 19.368], [4.412, 0.204, 22.202], [9.662, 8.116, 23.29], [0.91, 0.201, 22.189], [9.651, 1.616, 21.71], [0.412, 5.358, 15.855], [2.534, 6.623, 14.519], [1.738, 2.83, 16.649], [7.91, 1.574, 23.673], [4.412, 5.452, 22.2], [6.4, 5.709, 17.992], [2.663, 8.115, 23.294], [6.172, 6.868, 21.715], [2.666, 6.861, 21.711], [2.664, 9.585, 21.903], [4.406, 4.013, 23.732], [0.792, 5.587, 20.053], [9.594, 8.261, 18.087], [0.911, 6.819, 23.659], [5.518, 0.873, 17.728], [0.72, 4.173, 17.717], [7.901, 4.373, 18.579], [7.922, 6.824, 23.672], [6.161, 4.34, 21.918], [8.003, 2.999, 20.001], [7.91, 0.208, 22.195], [0.911, 5.447, 22.193], [4.628, 4.592, 17.801], [4.405, 1.57, 23.678], [0.579, 2.582, 14.593], [4.417, 6.82, 23.67], [7.911, 4.018, 23.729], [9.661, 4.334, 21.908], [1.054, 8.1, 19.693], [6.167, 8.117, 23.3], [9.657, 2.864, 23.3], [0.913, 9.261, 23.714], [3.77, 1.757, 16.654], [6.188, 3.306, 18.387], [0.872, 4.401, 14.026], [1.604, 6.0, 10.759], [5.469, 5.477, 13.328], [9.476, 10.376, 13.23], [6.148, 6.861, 19.605], [3.402, 7.936, 18.368], [2.631, 0.249, 18.08], [4.324, 9.199, 16.288], [8.002, 5.885, 20.055], [4.21, 4.945, 14.622], [6.504, 5.555, 12.477], [2.882, 3.738, 13.598], [9.633, 5.729, 17.986], [1.55, 2.134, 15.41], [1.865, 6.185, 12.091], [6.986, 0.852, 13.058], [3.313, 2.599, 12.959], [4.593, 2.123, 13.178]]}, "run_times": ["melt and quench of 2 cells with the learned potential PET-MAD, 64 runs (164 atoms): 2,344 to 6,112 s each on 4 vCPUs (AMD EPYC, Intel Xeon).", "r²SCAN relaxation, 128 runs (164 atoms): 100 to 1,274 s each on 16 vCPUs (AMD EPYC, Intel Xeon).", "HSE06 single point, 4 runs (164 atoms): 484 to 896 s each on 16 vCPUs (AMD EPYC, Intel Xeon)."]}